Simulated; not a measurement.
{"material": "amorphous SrO on Ga₂AsSb", "family": "amorphous insulators on silicon, germanium and other cubic channels", "design": {"channel": "Ga2AsSb", "host": "Sr", "guest": null, "share": 0.4, "nitrogen": 0}, "what": "one periodic stack of amorphous SrO and Ga₂AsSb(001), with two interfaces", "formula": "Ga48Sr69As20O81Sb20", "method": "A stack is periodic, with two abrupt interfaces on Ga₂AsSb(001), and has no native oxide, interlayer, hydrogen or fixed charge. Both of the channel's faces end in Ga. The insulator has just enough extra anions to take the electrons of the faces' cut bonds. The channel is an unstrained, ordered cell of eight atoms, and not a random alloy. The insulator was melted and quenched between the faces by the learned potential PET-MAD, with every mass set to 25 u, under restraints that keep the channel whole, its back bonds free of anions, the anions apart and the film unpolarised. Then r²SCAN relaxed it for up to about eight steps at one k-point, with the channel's inner planes held, and lined up the two sides by the potentials at their atoms. The insulator's edges are medians over 6 cells of the glass alone, which PET-MAD quenched and r²SCAN relaxed. They are from PBE0 with 1/ε∞ of exact exchange, in one snapshot of PET-MAD's zero-point and 300 K vibrations. The channel's edges are HSE06's at r²SCAN's lattice, with the valence edge raised as spin–orbit coupling raises r²SCAN's. The code is our DFT code, but for the channel's lattice and spin–orbit shift and the glass's ε∞, which are VASP's.", "check_against_measurements": {"summary": "This method failed its check, against internal photoemission from one group on 12 channels and photoemission from seven groups on silicon. Between channels, a change in the insulator's conduction edge over the channel's valence edge was 0.68 eV off (root mean square), where 0.5 was allowed and predicting no change gives 0.70. A change of insulator was 0.69 eV off for electrons, against 0.64, and 0.87 for holes, against 0.92. Without silica, both were about twice as far off as predicting no change. Against internal photoemission, the conduction edges of insulators other than silica lay 0.5 eV too low on silicon, on average, and 0.5 eV too high on germanium. Barriers for holes were 0.7 eV too high on average, and Al₂O₃'s and HfO₂'s on silicon 0.9 to 2.3 eV too high. Nine of the alloy channels weren't compared, SiGe among them. The channel's gap, which the barrier for electrons subtracts, is unchecked, as are the density, the permittivity and the bonds.", "properties": {}}, "caveats": ["The potential feels no long-range field, and it sets where the ions near the interface end up, and so the interface's dipole. Melting eight pairs again in r²SCAN moved their mean barriers by up to 0.7 eV, and the standard errors leave that out.", "A stack has a gap if r²SCAN gives it over 0.3 eV at its one k-point. The others are averaged in, and the mean is unsound if they are the majority.", "By our own rule, a cell is partly crystallised if its cations' strongest Bragg peak is over half a perfect crystal's. Glassy ones have 0.15 to 0.4 of it, and some lie between.", "The hybrid's gaps of these glasses can miss those of real films by about 2 eV either way. Silica's is 9.9 eV against a measured 8.9 (Afanas'ev and Stesmans, 2000)."], "this_stack": {"electron_barrier_ev": 1.9, "hole_barrier_ev": 1.82, "r2scan_gap_at_one_k_point_ev": 1.106}, "mean_of_all_stacks": {"electron_barrier_ev": 1.545, "hole_barrier_ev": 2.175, "percent_with_a_gap": 100.0}, "partly_crystallised": false, "strongest_bragg_peak_of_the_cations": 0.31, "mean_atom_of_the_channel_faces": {"bonds_to_insulator_anions": 2.0, "bonds_to_insulator_cations": 0.0, "bonds_along_the_face": 0.0, "share_with_under_four_bonds": 0.0}, "largest_force_left_ev_angstrom": 0.315, "quench_ps": 13.8, "structure_from_learned_potential": {"lattice_angstrom": [[11.814, 0.0, 0.0], [0.0, 11.814, 0.0], [0.0, 0.0, 42.096]], "sites_fractional": [["Ga", 0.0348, 0.0141, 0.3564], ["Ga", 0.2152, 0.2471, 0.3504], ["Ga", 0.9911, 0.4753, 0.3551], ["Ga", 0.2698, 0.7931, 0.3533], ["Ga", 0.4897, 0.9818, 0.3455], ["Ga", 0.7821, 0.272, 0.3528], ["Ga", 0.5344, 0.5174, 0.3502], ["Ga", 0.735, 0.7295, 0.3542], ["As", 0.117, 0.3775, 0.3144], ["Sb", 0.375, 0.1392, 0.3161], ["As", 0.1288, 0.8808, 0.3173], ["Sb", 0.3757, 0.6301, 0.3176], ["As", 0.6409, 0.3789, 0.3165], ["Sb", 0.8791, 0.1149, 0.3188], ["As", 0.6256, 0.8648, 0.3149], ["Sb", 0.8819, 0.6237, 0.3189], ["Ga", 0.0044, 0.2454, 0.2809], ["Ga", 0.2428, 0.005, 0.2811], ["Ga", 0.012, 0.7523, 0.282], ["Ga", 0.2417, 0.5026, 0.2813], ["Ga", 0.5165, 0.2563, 0.281], ["Ga", 0.7395, 0.998, 0.2815], ["Ga", 0.5083, 0.7473, 0.28], ["Ga", 0.7474, 0.5063, 0.2806], ["As", 0.125, 0.125, 0.2456], ["Sb", 0.375, 0.375, 0.2456], ["As", 0.125, 0.625, 0.2456], ["Sb", 0.375, 0.875, 0.2456], ["As", 0.625, 0.125, 0.2456], ["Sb", 0.875, 0.375, 0.2456], ["As", 0.625, 0.625, 0.2456], ["Sb", 0.875, 0.875, 0.2456], ["Ga", 0.0087, 0.0, 0.2105], ["Ga", 0.2413, 0.25, 0.2105], ["Ga", 0.0087, 0.5, 0.2105], ["Ga", 0.2413, 0.75, 0.2105], ["Ga", 0.5087, 0.0, 0.2105], ["Ga", 0.7413, 0.25, 0.2105], ["Ga", 0.5087, 0.5, 0.2105], ["Ga", 0.7413, 0.75, 0.2105], ["As", 0.125, 0.375, 0.1754], ["Sb", 0.375, 0.125, 0.1754], ["As", 0.125, 0.875, 0.1754], ["Sb", 0.375, 0.625, 0.1754], ["As", 0.625, 0.375, 0.1754], ["Sb", 0.875, 0.125, 0.1754], ["As", 0.625, 0.875, 0.1754], ["Sb", 0.875, 0.625, 0.1754], ["Ga", 0.0087, 0.25, 0.1403], ["Ga", 0.2413, 0.0, 0.1403], ["Ga", 0.0087, 0.75, 0.1403], ["Ga", 0.2413, 0.5, 0.1403], ["Ga", 0.5087, 0.25, 0.1403], ["Ga", 0.7413, 0.0, 0.1403], ["Ga", 0.5087, 0.75, 0.1403], ["Ga", 0.7413, 0.5, 0.1403], ["As", 0.125, 0.125, 0.1052], ["Sb", 0.375, 0.375, 0.1052], ["As", 0.125, 0.625, 0.1052], ["Sb", 0.375, 0.875, 0.1052], ["As", 0.625, 0.125, 0.1052], ["Sb", 0.875, 0.375, 0.1052], ["As", 0.625, 0.625, 0.1052], ["Sb", 0.875, 0.875, 0.1052], ["Ga", 0.011, 0.9974, 0.0704], ["Ga", 0.2457, 0.2466, 0.069], ["Ga", 0.0128, 0.4972, 0.0693], ["Ga", 0.246, 0.7467, 0.0698], ["Ga", 0.5074, 0.9999, 0.0697], ["Ga", 0.747, 0.2463, 0.071], ["Ga", 0.5106, 0.4993, 0.0702], ["Ga", 0.743, 0.7486, 0.0698], ["As", 0.1354, 0.3758, 0.0326], ["Sb", 0.3785, 0.1231, 0.0321], ["As", 0.1346, 0.8776, 0.0353], ["Sb", 0.3821, 0.625, 0.0331], ["As", 0.6333, 0.3736, 0.0372], ["Sb", 0.8811, 0.1232, 0.0351], ["As", 0.6213, 0.8712, 0.0353], ["Sb", 0.8855, 0.6294, 0.034], ["Ga", 0.0382, 0.2269, 0.0004], ["Ga", 0.2373, 0.0038, 0.9961], ["Ga", 0.0453, 0.7385, 0.9998], ["Ga", 0.2472, 0.5111, 0.9959], ["Ga", 0.5332, 0.2404, 0.0014], ["Ga", 0.7241, 0.0103, 0.0031], ["Ga", 0.5266, 0.7365, 0.9966], ["Ga", 0.7332, 0.5116, 0.0025], ["O", 0.0043, 0.4532, 0.9084], ["O", 0.7077, 0.9919, 0.4565], ["Sr", 0.1022, 0.724, 0.5929], ["Sr", 0.2542, 0.3162, 0.5907], ["Sr", 0.5318, 0.0558, 0.5471], ["O", 0.7669, 0.8081, 0.3907], ["O", 0.4818, 0.8622, 0.6471], ["Sr", 0.3049, 0.0431, 0.4127], ["O", 0.0134, 0.0051, 0.9077], ["Sr", 0.0076, 0.7583, 0.3964], ["Sr", 0.2176, 0.032, 0.9021], ["O", 0.5087, 0.8458, 0.5321], ["Sr", 0.0073, 0.7264, 0.5105], ["O", 0.5539, 0.7406, 0.4467], ["Sr", 0.785, 0.4645, 0.4956], ["O", 0.9978, 0.7914, 0.9613], ["O", 0.3156, 0.6285, 0.6663], ["O", 0.5674, 0.5725, 0.7892], ["O", 0.547, 0.1567, 0.8469], ["Sr", 0.271, 0.7364, 0.9465], ["O", 0.9418, 0.5658, 0.6207], ["Sr", 0.3281, 0.6746, 0.7251], ["Sr", 0.5027, 0.7584, 0.7886], ["Sr", 0.0538, 0.268, 0.4981], ["O", 0.2944, 0.476, 0.9553], ["O", 0.6345, 0.6238, 0.9884], ["Sr", 0.6558, 0.7001, 0.5429], ["O", 0.7922, 0.269, 0.9038], ["Sr", 0.5438, 0.8099, 0.3954], ["O", 0.8047, 0.7859, 0.5106], ["O", 0.3963, 0.4283, 0.5608], ["O", 0.2084, 0.2665, 0.9006], ["O", 0.6118, 0.9542, 0.8994], ["Sr", 0.0027, 0.7884, 0.901], ["O", 0.828, 0.5778, 0.4493], ["Sr", 0.3167, 0.1295, 0.4955], ["O", 0.7237, 0.0021, 0.5612], ["Sr", 0.7902, 0.4126, 0.4191], ["O", 0.628, 0.3945, 0.4599], ["O", 0.5974, 0.5425, 0.9001], ["O", 0.4735, 0.4425, 0.3838], ["Sr", 0.2658, 0.8248, 0.6522], ["O", 0.4352, 0.1839, 0.4293], ["Sr", 0.0224, 0.5348, 0.4528], ["Sr", 0.5071, 0.9925, 0.9458], ["O", 0.9444, 0.3421, 0.4512], ["O", 0.1895, 0.6902, 0.8967], ["Sr", 0.0956, 0.0655, 0.5611], ["O", 0.7933, 0.3334, 0.6014], ["O", 0.0767, 0.2933, 0.5612], ["Sr", 0.4906, 0.9474, 0.6956], ["O", 0.3199, 0.5372, 0.4384], ["O", 0.324, 0.6765, 0.7846], ["Sr", 0.9492, 0.4492, 0.571], ["O", 0.4972, 0.7543, 0.8478], ["O", 0.6468, 0.489, 0.5366], ["Sr", 0.706, 0.1158, 0.8767], ["Sr", 0.9774, 0.9997, 0.9605], ["Sr", 0.7502, 0.2642, 0.9571], ["O", 0.3077, 0.9928, 0.6845], ["Sr", 0.1256, 0.536, 0.6461], ["O", 0.5239, 0.4953, 0.6283], ["O", 0.046, 0.8543, 0.5541], ["O", 0.0574, 0.7921, 0.6461], ["Sr", 0.6186, 0.7544, 0.897], ["Sr", 0.0045, 0.2446, 0.6203], ["O", 0.9443, 0.065, 0.6007], ["O", 0.7844, 0.9231, 0.6387], ["Sr", 0.3006, 0.839, 0.5387], ["O", 0.0445, 0.5411, 0.3912], ["O", 0.2283, 0.363, 0.65], ["Sr", 0.7488, 0.1334, 0.6059], ["O", 0.1465, 0.1171, 0.3666], ["Sr", 0.0388, 0.2329, 0.4093], ["Sr", 0.0819, 0.9765, 0.4604], ["Sr", 0.7419, 0.5119, 0.6275], ["O", 0.9644, 0.2663, 0.9639], ["Sr", 0.7917, 0.7487, 0.9615], ["Sr", 0.2845, 0.7406, 0.846], ["Sr", 0.5753, 0.3644, 0.5839], ["Sr", 0.258, 0.529, 0.3851], ["O", 0.7165, 0.6093, 0.6805], ["O", 0.1807, 0.5313, 0.5902], ["Sr", 0.4823, 0.3882, 0.51], ["O", 0.356, 0.4558, 0.8471], ["O", 0.1431, 0.1245, 0.9834], ["Sr", 0.5161, 0.238, 0.3806], ["Sr", 0.0011, 0.245, 0.9055], ["Sr", 0.5128, 0.51, 0.949], ["Sr", 0.5248, 0.5433, 0.433], ["Sr", 0.7987, 0.4912, 0.9022], ["Sr", 0.7677, 0.7639, 0.4532], ["O", 0.1991, 0.1329, 0.6157], ["Sr", 0.7649, 0.0162, 0.4], ["O", 0.6258, 0.1204, 0.9872], ["O", 0.488, 0.7635, 0.9551], ["O", 0.3787, 0.8949, 0.3669], ["Sr", 0.8697, 0.8859, 0.5811], ["O", 0.5137, 0.3146, 0.9643], ["Sr", 0.2594, 0.7273, 0.4548], ["O", 0.0115, 0.1651, 0.6707], ["O", 0.6207, 0.6313, 0.3699], ["Sr", 0.4715, 0.9745, 0.8585], ["O", 0.9877, 0.5082, 0.515], ["O", 0.7189, 0.2301, 0.3916], ["O", 0.8181, 0.7035, 0.9081], ["O", 0.0416, 0.7638, 0.452], ["O", 0.4031, 0.1179, 0.9142], ["Sr", 0.3973, 0.2595, 0.8694], ["Sr", 0.6161, 0.58, 0.7325], ["O", 0.7866, 0.4681, 0.9634], ["Sr", 0.3577, 0.025, 0.6067], ["O", 0.4288, 0.5002, 0.7262], ["Sr", 0.5163, 0.9002, 0.4775], ["Sr", 0.6206, 0.8885, 0.6085], ["O", 0.7807, 0.948, 0.9676], ["Sr", 0.3963, 0.4376, 0.6713], ["Sr", 0.812, 0.9923, 0.5087], ["O", 0.7092, 0.7121, 0.6003], ["Sr", 0.2045, 0.1699, 0.6723], ["O", 0.2147, 0.681, 0.5093], ["O", 0.3109, 0.9333, 0.4632], ["Sr", 0.9963, 0.4744, 0.9622], ["O", 0.5075, 0.7636, 0.7251], ["Sr", 0.8549, 0.7284, 0.6508], ["O", 0.2225, 0.3229, 0.3878], ["Sr", 0.9733, 0.9856, 0.653], ["Sr", 0.1998, 0.4793, 0.8932], ["O", 0.0018, 0.0709, 0.5044], ["Sr", 0.3107, 0.2507, 0.9495], ["O", 0.2943, 0.7948, 0.5952], ["O", 0.2141, 0.7404, 0.3906], ["O", 0.2732, 0.937, 0.959], ["O", 0.9828, 0.9815, 0.3968], ["Sr", 0.376, 0.5941, 0.5955], ["Sr", 0.5327, 0.5474, 0.8473], ["Sr", 0.5376, 0.6766, 0.6611], ["O", 0.2621, 0.331, 0.4971], ["O", 0.1395, 0.6227, 0.9854], ["O", 0.2794, 0.9307, 0.8582], ["O", 0.3109, 0.0435, 0.5485], ["Sr", 0.6116, 0.189, 0.4561], ["O", 0.1678, 0.1552, 0.447], ["O", 0.5657, 0.0196, 0.3818], ["Sr", 0.2057, 0.4922, 0.5303], ["Sr", 0.3841, 0.4872, 0.7844], ["Sr", 0.2996, 0.3291, 0.4414], ["O", 0.5164, 0.1829, 0.5046], ["O", 0.5335, 0.1436, 0.5989], ["O", 0.8987, 0.3598, 0.3697]]}, "structure_after_r2scan": {"lattice_angstrom": [[11.814, 0.0, 0.0], [0.0, 11.814, 0.0], [0.0, 0.0, 42.096]], "sites_fractional": [["Ga", 0.024, 0.0053, 0.3548], ["Ga", 0.2033, 0.2393, 0.351], ["Ga", 0.9768, 0.4679, 0.3558], ["Ga", 0.26, 0.7833, 0.3533], ["Ga", 0.4799, 0.974, 0.3465], ["Ga", 0.7716, 0.265, 0.3507], ["Ga", 0.5237, 0.5112, 0.3504], ["Ga", 0.7214, 0.7278, 0.353], ["As", 0.1102, 0.3743, 0.3147], ["Sb", 0.3689, 0.1349, 0.3165], ["As", 0.1237, 0.8753, 0.3165], ["Sb", 0.3686, 0.6249, 0.3173], ["As", 0.634, 0.3768, 0.3159], ["Sb", 0.8751, 0.1124, 0.3172], ["As", 0.6185, 0.864, 0.3144], ["Sb", 0.8748, 0.6217, 0.319], ["Ga", 0.0023, 0.2431, 0.2806], ["Ga", 0.2389, 0.0015, 0.2813], ["Ga", 0.008, 0.7477, 0.2819], ["Ga", 0.2367, 0.498, 0.2815], ["Ga", 0.5124, 0.2525, 0.2813], ["Ga", 0.7353, 0.9946, 0.2812], ["Ga", 0.5038, 0.743, 0.2802], ["Ga", 0.7436, 0.5032, 0.2807], ["As", 0.125, 0.125, 0.2456], ["Sb", 0.375, 0.375, 0.2456], ["As", 0.125, 0.625, 0.2456], ["Sb", 0.375, 0.875, 0.2456], ["As", 0.625, 0.125, 0.2456], ["Sb", 0.875, 0.375, 0.2456], ["As", 0.625, 0.625, 0.2456], ["Sb", 0.875, 0.875, 0.2456], ["Ga", 0.0087, 0.0, 0.2105], ["Ga", 0.2413, 0.25, 0.2105], ["Ga", 0.0087, 0.5, 0.2105], ["Ga", 0.2413, 0.75, 0.2105], ["Ga", 0.5087, 0.0, 0.2105], ["Ga", 0.7413, 0.25, 0.2105], ["Ga", 0.5087, 0.5, 0.2105], ["Ga", 0.7413, 0.75, 0.2105], ["As", 0.125, 0.375, 0.1754], ["Sb", 0.375, 0.125, 0.1754], ["As", 0.125, 0.875, 0.1754], ["Sb", 0.375, 0.625, 0.1754], ["As", 0.625, 0.375, 0.1754], ["Sb", 0.875, 0.125, 0.1754], ["As", 0.625, 0.875, 0.1754], ["Sb", 0.875, 0.625, 0.1754], ["Ga", 0.0087, 0.25, 0.1403], ["Ga", 0.2413, 0.0, 0.1403], ["Ga", 0.0087, 0.75, 0.1403], ["Ga", 0.2413, 0.5, 0.1403], ["Ga", 0.5087, 0.25, 0.1403], ["Ga", 0.7413, 0.0, 0.1403], ["Ga", 0.5087, 0.75, 0.1403], ["Ga", 0.7413, 0.5, 0.1403], ["As", 0.125, 0.125, 0.1052], ["Sb", 0.375, 0.375, 0.1052], ["As", 0.125, 0.625, 0.1052], ["Sb", 0.375, 0.875, 0.1052], ["As", 0.625, 0.125, 0.1052], ["Sb", 0.875, 0.375, 0.1052], ["As", 0.625, 0.625, 0.1052], ["Sb", 0.875, 0.875, 0.1052], ["Ga", 0.011, 0.9969, 0.07], ["Ga", 0.2441, 0.2478, 0.069], ["Ga", 0.0129, 0.4971, 0.0692], ["Ga", 0.2446, 0.7474, 0.0696], ["Ga", 0.5063, 0.0012, 0.0698], ["Ga", 0.7468, 0.2468, 0.071], ["Ga", 0.511, 0.4988, 0.0702], ["Ga", 0.741, 0.7508, 0.0699], ["As", 0.1334, 0.3755, 0.0322], ["Sb", 0.3766, 0.1244, 0.0322], ["As", 0.134, 0.8774, 0.0344], ["Sb", 0.3798, 0.6235, 0.0334], ["As", 0.6334, 0.374, 0.0371], ["Sb", 0.8781, 0.1219, 0.0347], ["As", 0.6186, 0.8724, 0.0353], ["Sb", 0.8836, 0.6304, 0.0347], ["Ga", 0.0359, 0.2266, 0.0], ["Ga", 0.2366, 0.0063, 0.9955], ["Ga", 0.0403, 0.7372, 0.9996], ["Ga", 0.2439, 0.5123, 0.9955], ["Ga", 0.5305, 0.2422, 0.0013], ["Ga", 0.7185, 0.011, 0.0018], ["Ga", 0.5225, 0.7366, 0.9971], ["Ga", 0.7312, 0.5157, 0.0025], ["O", 0.9973, 0.4508, 0.9077], ["O", 0.6766, 0.9651, 0.4571], ["Sr", 0.0446, 0.6852, 0.5955], ["Sr", 0.2028, 0.2834, 0.5906], ["Sr", 0.4792, 0.0255, 0.549], ["O", 0.7545, 0.7977, 0.3907], ["O", 0.4344, 0.818, 0.6441], ["Sr", 0.2784, 0.0193, 0.4127], ["O", 0.0201, 0.0015, 0.9092], ["Sr", 0.9874, 0.7463, 0.3948], ["Sr", 0.22, 0.0337, 0.9038], ["O", 0.4661, 0.8067, 0.5374], ["Sr", 0.9676, 0.6999, 0.5112], ["O", 0.5311, 0.7168, 0.4479], ["Sr", 0.7469, 0.4294, 0.4959], ["O", 0.9919, 0.7911, 0.9612], ["O", 0.2663, 0.5919, 0.6681], ["O", 0.5379, 0.5491, 0.7881], ["O", 0.5161, 0.1592, 0.8416], ["Sr", 0.2659, 0.7378, 0.9468], ["O", 0.8963, 0.53, 0.6233], ["Sr", 0.287, 0.641, 0.7261], ["Sr", 0.4776, 0.7351, 0.784], ["Sr", 0.0148, 0.2422, 0.4992], ["O", 0.2885, 0.4776, 0.9546], ["O", 0.6316, 0.6263, 0.9882], ["Sr", 0.6168, 0.6588, 0.5422], ["O", 0.7787, 0.2767, 0.9058], ["Sr", 0.5304, 0.7991, 0.3978], ["O", 0.7641, 0.7612, 0.5113], ["O", 0.3495, 0.3973, 0.5618], ["O", 0.1958, 0.26, 0.9011], ["O", 0.5883, 0.9506, 0.8958], ["Sr", 0.9992, 0.7914, 0.9015], ["O", 0.7879, 0.5486, 0.4509], ["Sr", 0.2674, 0.0949, 0.4972], ["O", 0.673, 0.9719, 0.5605], ["Sr", 0.7607, 0.3842, 0.4193], ["O", 0.599, 0.3547, 0.4586], ["O", 0.5908, 0.5472, 0.8983], ["O", 0.4653, 0.436, 0.384], ["Sr", 0.2167, 0.7895, 0.6524], ["O", 0.403, 0.1666, 0.4268], ["Sr", 0.9851, 0.5141, 0.453], ["Sr", 0.4983, 0.9853, 0.9448], ["O", 0.919, 0.3184, 0.45], ["O", 0.186, 0.692, 0.8962], ["Sr", 0.051, 0.0306, 0.5625], ["O", 0.7461, 0.2976, 0.602], ["O", 0.0273, 0.2592, 0.5604], ["Sr", 0.4546, 0.9153, 0.69], ["O", 0.2967, 0.5152, 0.4396], ["O", 0.2963, 0.6577, 0.7853], ["Sr", 0.9103, 0.4206, 0.5718], ["O", 0.4858, 0.7466, 0.8428], ["O", 0.6025, 0.4522, 0.5353], ["Sr", 0.6309, 0.1502, 0.8862], ["Sr", 0.9716, 0.999, 0.9612], ["Sr", 0.7488, 0.2716, 0.9597], ["O", 0.278, 0.9773, 0.6748], ["Sr", 0.0773, 0.4975, 0.6485], ["O", 0.4774, 0.4592, 0.6306], ["O", 0.9986, 0.8188, 0.5562], ["O", 0.0061, 0.7643, 0.6478], ["Sr", 0.6187, 0.7543, 0.8916], ["Sr", 0.947, 0.2112, 0.6188], ["O", 0.8911, 0.0311, 0.6002], ["O", 0.7256, 0.8912, 0.637], ["Sr", 0.256, 0.8022, 0.543], ["O", 0.0284, 0.5351, 0.3917], ["O", 0.1861, 0.3297, 0.6504], ["Sr", 0.6943, 0.0951, 0.6066], ["O", 0.1373, 0.1059, 0.3651], ["Sr", 0.0155, 0.2131, 0.4078], ["Sr", 0.0477, 0.9534, 0.4587], ["Sr", 0.6995, 0.4729, 0.6292], ["O", 0.9615, 0.2679, 0.9638], ["Sr", 0.7848, 0.7473, 0.9602], ["Sr", 0.2733, 0.7445, 0.8454], ["Sr", 0.5279, 0.3311, 0.5856], ["Sr", 0.2414, 0.5182, 0.3861], ["O", 0.671, 0.5764, 0.6807], ["O", 0.124, 0.491, 0.5907], ["Sr", 0.4363, 0.3535, 0.5115], ["O", 0.3349, 0.4422, 0.8469], ["O", 0.1397, 0.1237, 0.9828], ["Sr", 0.5025, 0.2285, 0.3823], ["Sr", 0.9882, 0.2406, 0.9053], ["Sr", 0.509, 0.5175, 0.9484], ["Sr", 0.5011, 0.5195, 0.4366], ["Sr", 0.7928, 0.4923, 0.9022], ["Sr", 0.7444, 0.741, 0.4534], ["O", 0.1435, 0.1039, 0.615], ["Sr", 0.7494, 0.0039, 0.4012], ["O", 0.62, 0.1213, 0.986], ["O", 0.4809, 0.7622, 0.9558], ["O", 0.3695, 0.8839, 0.3666], ["Sr", 0.818, 0.8523, 0.5807], ["O", 0.5135, 0.3236, 0.9654], ["Sr", 0.2269, 0.704, 0.456], ["O", 0.955, 0.135, 0.6699], ["O", 0.6069, 0.6308, 0.3671], ["Sr", 0.4708, 0.9644, 0.8496], ["O", 0.9479, 0.4806, 0.5155], ["O", 0.7076, 0.2121, 0.3877], ["O", 0.8137, 0.7058, 0.9065], ["O", 0.0024, 0.743, 0.4513], ["O", 0.4182, 0.1387, 0.913], ["Sr", 0.3536, 0.2422, 0.8623], ["Sr", 0.5808, 0.5394, 0.7316], ["O", 0.7861, 0.4756, 0.9632], ["Sr", 0.3121, 0.0035, 0.612], ["O", 0.3904, 0.4692, 0.7276], ["Sr", 0.4851, 0.8646, 0.4823], ["Sr", 0.5662, 0.8388, 0.6036], ["O", 0.772, 0.9474, 0.966], ["Sr", 0.3515, 0.4, 0.6733], ["Sr", 0.7767, 0.9664, 0.5098], ["O", 0.6757, 0.6729, 0.5988], ["Sr", 0.1502, 0.1405, 0.6709], ["O", 0.173, 0.6537, 0.5088], ["O", 0.2849, 0.9074, 0.4638], ["Sr", 0.995, 0.4748, 0.9616], ["O", 0.4643, 0.7334, 0.7218], ["Sr", 0.8024, 0.6964, 0.6504], ["O", 0.1951, 0.3161, 0.3881], ["Sr", 0.9163, 0.9548, 0.6525], ["Sr", 0.1915, 0.4778, 0.8933], ["O", 0.9702, 0.0403, 0.5038], ["Sr", 0.3142, 0.2585, 0.9483], ["O", 0.2379, 0.7452, 0.5974], ["O", 0.1985, 0.7327, 0.3901], ["O", 0.279, 0.9431, 0.958], ["O", 0.9697, 0.971, 0.3947], ["Sr", 0.3213, 0.5541, 0.5993], ["Sr", 0.5145, 0.5348, 0.8465], ["Sr", 0.4884, 0.6394, 0.6633], ["O", 0.2217, 0.3029, 0.4981], ["O", 0.1363, 0.6235, 0.9848], ["O", 0.2795, 0.9382, 0.8579], ["O", 0.2651, 0.0073, 0.5505], ["Sr", 0.5685, 0.1526, 0.4579], ["O", 0.1395, 0.129, 0.4458], ["O", 0.5549, 0.0085, 0.3829], ["Sr", 0.164, 0.4653, 0.5308], ["Sr", 0.3528, 0.4659, 0.7868], ["Sr", 0.2661, 0.3051, 0.4425], ["O", 0.4654, 0.1466, 0.5048], ["O", 0.4822, 0.1204, 0.5995], ["O", 0.8833, 0.3536, 0.3694]]}, "definitions": "The barrier for holes is the channel's valence edge less the insulator's, and that for electrons is the insulator's conduction edge less the channel's. By our own rule, the glass's valence edge passes over one filled level for every 20 anions, which in oxides usually puts it 0.2 to 0.7 eV under the highest, and with nitrogen can put it further. Its conduction edge passes over up to as many empty levels that are spread over fewer than ten atoms.", "run_times": ["r²SCAN and HSE06 on the channel's crystal in our DFT code (8 atoms): 91 s on 16 vCPUs (AMD EPYC).", "melt, quench and vibrations of the glass with PET-MAD, 6 runs (100 atoms): 852 to 1,405 s each on 4 vCPUs (AMD EPYC, Intel Xeon).", "r²SCAN relaxation of the glass in our DFT code, 6 runs (100 atoms): 129 to 1,080 s each on 16 vCPUs (AMD EPYC, Intel Xeon).", "levels of the glass in our DFT code, once with HSE06 and twice with dielectric-dependent PBE0, 6 runs (100 atoms): 289 to 394 s each on 16 vCPUs (AMD EPYC, Intel Xeon).", "melt and quench of the insulator on the channel with PET-MAD, 10 runs (238 atoms): 481 to 1,555 s each on 16 vCPUs (AMD EPYC, Intel Xeon).", "r²SCAN relaxation of the stack in our DFT code, 10 runs (238 atoms): 378 to 1,192 s each on 16 vCPUs (AMD EPYC, Intel Xeon)."]}